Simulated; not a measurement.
{"formula": "CsGdMgS3", "space_group": "Cmcm", "property": "refractive index and optical absorption", "method": {"name": "r²SCAN+rVV10 by independent particles, moved to HSE06's gap, without excitons, local fields, phonons or spin–orbit coupling", "program": "dft", "known_error": "We have no test on magnets, and in our tests on 54 other crystals with direct gaps over 1.2 eV, it missed the refractive index measured below the gap by 3% on average."}, "notes": ["In a magnet one shift for all transitions is crude, and those within an ion's own shell, which colour many such crystals, are missing. r²SCAN+rVV10 misplaces the f levels of Gd, so the transitions from or to them are unreliable.", "The onsets share the error of HSE06's gap. In our tests on 150 semiconductors to which it gave 1 to 4 eV, HSE06 missed the measured gap by 0.3 eV on average, and was up to about 1 eV too narrow in ionic ones.", "The remaining notes are on the crystal's structure and ground state.", "The gap in r²SCAN+rVV10 is typically 20 to 30% too narrow, by our tests.", "r²SCAN+rVV10 can choose the wrong magnetic order, or give one to a crystal that really has none."], "structure": {"cell": {"a": 4.123, "b": 15.237, "c": 10.847}, "sites": [["Cs", "4c", 0, 0.2632, 0.25], ["Gd", "4a", 0, 0, 0], ["Mg", "4c", 0, 0.5415, 0.25], ["S", "4c", 0, 0.9519, 0.25], ["S", "8f", 0, 0.3838, 0.5557]], "relaxed_in": "r²SCAN+rVV10", "starting_structure": "a calculated one from the Open Quantum Materials Database"}, "values": {"refractive_index_at_long_wavelengths": 2.08, "electronic_permittivity": 4.32, "refractive_index_at_589_nm": 2.16, "refractive_index_at_589_nm_by_polarisation": {"along a": 2.21, "along b": 2.1, "along c": 2.17}, "birefringence_at_long_wavelengths": 0.087, "birefringence_at_589_nm": 0.107, "abbe_number": 18, "onset_of_direct_absorption_at_1_per_μm_eV": 3.93, "onset_above_band_gap_eV": 0.1, "onset_of_direct_absorption_at_10_per_μm_eV": 4.08, "direct_absorption_at_589_nm_per_μm": 0, "efficiency_of_an_ideal_solar_cell_0.5_μm_thick_by_direct_absorption_percent": 0.1}, "ground_state": {"method": "r²SCAN+rVV10", "program": "dft", "energy_above_hull_meV_per_atom": 42, "magnetic_order": "antiferromagnetic"}, "notes_on_the_results": {"notes": ["Every transition is moved up by 0.65 eV, which makes the least direct gap 3.90 eV, as in HSE06. The band gap in HSE06 is 3.84 eV, and without phonons nothing is absorbed between the two.", "The transition across r²SCAN+rVV10's least direct gap is weak: its Kane energy 2|p|²/m is 0.04 eV, as a mean over polarisations (0.01 along a, 0.03 along b and 0.08 along c). Several states lie at each end, and the Kane energy is summed over those at one end. The first transition at that point whose mean Kane energy is 1 eV or more lies 0.70 eV higher.", "The polarisations' onsets lie close together: their spread, from where one reaches 1 per μm to where all do, is 0.06 eV.", "Up to 11 eV, the mean ε₂, smoothed by 0.1 eV, has peaks of 4.4 at 5.2 eV, 5.0 at 6.0 eV and 6.9 at 7.4 eV."]}, "run_times": {"this_property": ["HSE06 single point with band energies (24 atoms, 8 k-points, bands at 5 k-points, spin-polarised): 51 s on 32 vCPUs (Intel Xeon).", "r²SCAN+rVV10 single point with independent-particle optics (24 atoms, 72 k-points, 279 bands, k·p interpolation between the k-points, spin-polarised): 6.5 min on 16 vCPUs (Intel Xeon).", "r²SCAN+rVV10 single point with independent-particle optics (24 atoms, 72 k-points, 1 k-point for the optics, 99 empty bands, spin-polarised): 55 s on 16 vCPUs (AMD EPYC).", "Together these used 2.4 vCPU-hours."]}}